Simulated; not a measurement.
{"material": "amorphous Hf₀.₆Be₀.₄O₁.₆ on GaN", "family": "amorphous insulators on GaN and silicon carbide", "design": {"channel": "GaN", "host": "Hf", "guest": "Be", "share": 0.4, "nitrogen": 0}, "what": "one periodic stack of amorphous Hf₀.₆Be₀.₄O₁.₆ and GaN(0001), with two interfaces", "formula": "Be18Ga120Hf27H18N120O81", "method": "Quenched from the melt with the learned potential PET-MAD, and partly relaxed in r²SCAN with the channel's inner planes held. The barriers use this stack's line-up, HSE06 edges for the channel, and dielectric-dependent PBE0 edges for the vibrating glass. The channel is two mirrored halves, whose backs are capped with hydrogen and face each other across a gap.", "check_against_measurements": {"summary": "Barriers for holes were compared with 18 photoemission values from three groups, mostly of simple oxides on GaN. A change of insulator within one group's values was 0.63 eV off, against 1.03 eV for predicting no change, but among the metal oxides alone it was hardly better than predicting no change. Barriers for electrons failed the same check (1.6 eV off, no better than no change), and oxynitrides, the interface's own dipole and the other properties are unchecked.", "properties": {"barrier for holes": {"bar": "missed, with an error in a change of 0.63 eV, where 0.5 was allowed and predicting no change gives 1.03", "least_change_taken_as_resolved": "0.65 eV"}}, "failed": {"barrier for electrons": "an error in a change of 1.63 eV, against a bar of 0.50 and 1.60 for predicting no change"}}, "known_limit": "Against 12 measured cases on GaN and SiC, ten of this method's conduction edges were within about 0.8 eV, as often high as low. MgO's was about 3 eV too low, and that of an oxide of Al and Ti 1.5 eV too high. So a change in the barrier for electrons between insulators was no better than predicting none.", "caveats": ["By our own rule, a cell is partly crystallised if its cations' strongest Bragg peak is over half a perfect crystal's. Glassy ones have 0.15 to 0.4 of it, and some lie between.", "The hybrid's gaps of these glasses can miss those of real films by about 2 eV either way. Silica's is 9.9 eV against a measured 8.9 (Afanas'ev and Stesmans, 2000), and MgO's barriers on GaN are 2.3 eV for holes and 0.1 for electrons, against a measured 1.2 and 2.8 (Supardan and colleagues, 2019)."], "against_photoemission": "This very pair wasn't compared. In the check's HfO₂ on GaN, the barrier for holes is 0.31 eV above the median of 2 series of measurements (whose values span 1.3 eV). This design may miss by another amount.", "quench_ps": 13.8, "partly_crystallised": false, "strongest_bragg_peak_of_the_cations": 0.231, "barriers_ev": {"electrons": 2.291, "holes": 0.874}, "r2scan_gap_at_one_k_point_ev": 2.402, "largest_force_left_ev_angstrom": 0.117, "structure_from_learned_potential": {"lattice_angstrom": [[9.567, 5.524, 0.0], [-9.567, 5.524, 0.0], [0.0, 0.0, 44.687]], "sites_fractional": [["Ga", 0.9972, 0.4981, 0.6317], ["Ga", 0.168, 0.8303, 0.6274], ["Ga", 0.9962, 0.001, 0.6298], ["Ga", 0.1692, 0.3355, 0.6241], ["Ga", 0.3314, 0.6655, 0.6261], ["Ga", 0.3271, 0.1595, 0.6282], ["Ga", 0.5016, 0.5047, 0.626], ["Ga", 0.6705, 0.8353, 0.6264], ["Ga", 0.496, 0.9915, 0.6284], ["Ga", 0.6607, 0.3369, 0.6302], ["Ga", 0.8371, 0.6686, 0.6257], ["Ga", 0.8294, 0.1683, 0.628], ["N", 0.161, 0.6611, 0.6136], ["N", 0.334, 0.9981, 0.6134], ["N", 0.1633, 0.1631, 0.6134], ["N", 0.3354, 0.5025, 0.6116], ["N", 0.5006, 0.8292, 0.6125], ["N", 0.4925, 0.3305, 0.6143], ["N", 0.6704, 0.6691, 0.6122], ["N", 0.8359, 0.0058, 0.6129], ["N", 0.6599, 0.1676, 0.6152], ["N", 0.832, 0.497, 0.6143], ["N", 0.0039, 0.8384, 0.6143], ["N", 0.9986, 0.3346, 0.6146], ["Ga", 0.1649, 0.6651, 0.57], ["Ga", 0.3338, 0.9999, 0.5698], ["Ga", 0.166, 0.1651, 0.5697], ["Ga", 0.3342, 0.5009, 0.5686], ["Ga", 0.5002, 0.8329, 0.5693], ["Ga", 0.4991, 0.3324, 0.5701], ["Ga", 0.6673, 0.6673, 0.569], ["Ga", 0.8344, 0.0012, 0.5696], ["Ga", 0.6652, 0.1668, 0.5707], ["Ga", 0.8334, 0.4987, 0.5704], ["Ga", 0.0009, 0.8349, 0.5701], ["Ga", 0.9989, 0.3339, 0.5702], ["N", 0.0, 0.5, 0.5554], ["N", 0.1667, 0.8333, 0.5554], ["N", 0.0, 0.0, 0.5554], ["N", 0.1667, 0.3333, 0.5554], ["N", 0.3333, 0.6667, 0.5554], ["N", 0.3333, 0.1667, 0.5554], ["N", 0.5, 0.5, 0.5554], ["N", 0.6667, 0.8333, 0.5554], ["N", 0.5, 0.0, 0.5554], ["N", 0.6667, 0.3333, 0.5554], ["N", 0.8333, 0.6667, 0.5554], ["N", 0.8333, 0.1667, 0.5554], ["Ga", 0.0, 0.5, 0.5116], ["Ga", 0.1667, 0.8333, 0.5116], ["Ga", 0.0, 0.0, 0.5116], ["Ga", 0.1667, 0.3333, 0.5116], ["Ga", 0.3333, 0.6667, 0.5116], ["Ga", 0.3333, 0.1667, 0.5116], ["Ga", 0.5, 0.5, 0.5116], ["Ga", 0.6667, 0.8333, 0.5116], ["Ga", 0.5, 0.0, 0.5116], ["Ga", 0.6667, 0.3333, 0.5116], ["Ga", 0.8333, 0.6667, 0.5116], ["Ga", 0.8333, 0.1667, 0.5116], ["N", 0.1667, 0.6667, 0.4973], ["N", 0.3333, 1.0, 0.4973], ["N", 0.1667, 0.1667, 0.4973], ["N", 0.3333, 0.5, 0.4973], ["N", 0.5, 0.8333, 0.4973], ["N", 0.5, 0.3333, 0.4973], ["N", 0.6667, 0.6667, 0.4973], ["N", 0.8333, 1.0, 0.4973], ["N", 0.6667, 0.1667, 0.4973], ["N", 0.8333, 0.5, 0.4973], ["N", 0.0, 0.8333, 0.4973], ["N", 1.0, 0.3333, 0.4973], ["Ga", 0.1667, 0.6667, 0.4535], ["Ga", 0.3333, 1.0, 0.4535], ["Ga", 0.1667, 0.1667, 0.4535], ["Ga", 0.3333, 0.5, 0.4535], ["Ga", 0.5, 0.8333, 0.4535], ["Ga", 0.5, 0.3333, 0.4535], ["Ga", 0.6667, 0.6667, 0.4535], ["Ga", 0.8333, 1.0, 0.4535], ["Ga", 0.6667, 0.1667, 0.4535], ["Ga", 0.8333, 0.5, 0.4535], ["Ga", 0.0, 0.8333, 0.4535], ["Ga", 1.0, 0.3333, 0.4535], ["N", 0.0, 0.5, 0.4392], ["N", 0.1667, 0.8333, 0.4392], ["N", 0.0, 0.0, 0.4392], ["N", 0.1667, 0.3333, 0.4392], ["N", 0.3333, 0.6667, 0.4392], ["N", 0.3333, 0.1667, 0.4392], ["N", 0.5, 0.5, 0.4392], ["N", 0.6667, 0.8333, 0.4392], ["N", 0.5, 0.0, 0.4392], ["N", 0.6667, 0.3333, 0.4392], ["N", 0.8333, 0.6667, 0.4392], ["N", 0.8333, 0.1667, 0.4392], ["Ga", 0.0, 0.5, 0.3954], ["Ga", 0.1667, 0.8333, 0.3954], ["Ga", 0.0, 0.0, 0.3954], ["Ga", 0.1667, 0.3333, 0.3954], ["Ga", 0.3333, 0.6667, 0.3954], ["Ga", 0.3333, 0.1667, 0.3954], ["Ga", 0.5, 0.5, 0.3954], ["Ga", 0.6667, 0.8333, 0.3954], ["Ga", 0.5, 0.0, 0.3954], ["Ga", 0.6667, 0.3333, 0.3954], ["Ga", 0.8333, 0.6667, 0.3954], ["Ga", 0.8333, 0.1667, 0.3954], ["N", 0.1667, 0.6667, 0.3811], ["N", 0.3333, 1.0, 0.3811], ["N", 0.1667, 0.1667, 0.3811], ["N", 0.3333, 0.5, 0.3811], ["N", 0.5, 0.8333, 0.3811], ["N", 0.5, 0.3333, 0.3811], ["N", 0.6667, 0.6667, 0.3811], ["N", 0.8333, 1.0, 0.3811], ["N", 0.6667, 0.1667, 0.3811], ["N", 0.8333, 0.5, 0.3811], ["N", 0.0, 0.8333, 0.3811], ["N", 1.0, 0.3333, 0.3811], ["H", 0.3333, 1.0, 0.3582], ["H", 0.1667, 0.1667, 0.3582], ["H", 0.3333, 0.5, 0.3582], ["H", 0.5, 0.8333, 0.3582], ["H", 0.6667, 0.6667, 0.3582], ["H", 0.6667, 0.1667, 0.3582], ["H", 0.8333, 0.5, 0.3582], ["H", 0.0, 0.8333, 0.3582], ["H", 1.0, 0.3333, 0.3582], ["Ga", 0.0033, 0.4943, 0.0015], ["Ga", 0.1682, 0.835, 0.9989], ["Ga", 0.9988, 0.9937, 0.0033], ["Ga", 0.1585, 0.3189, 0.0009], ["Ga", 0.3307, 0.6619, 0.9976], ["Ga", 0.3317, 0.1628, 0.997], ["Ga", 0.5003, 0.4964, 0.0066], ["Ga", 0.6662, 0.8326, 0.9966], ["Ga", 0.5008, 0.0002, 0.0004], ["Ga", 0.6679, 0.3326, 0.0001], ["Ga", 0.8394, 0.666, 0.0014], ["Ga", 0.8299, 0.1583, 0.9988], ["N", 0.1682, 0.6665, 0.0132], ["N", 0.333, 0.0002, 0.0142], ["N", 0.169, 0.1615, 0.015], ["N", 0.3294, 0.4934, 0.0131], ["N", 0.4975, 0.8282, 0.0126], ["N", 0.4971, 0.3278, 0.0141], ["N", 0.6681, 0.6652, 0.0132], ["N", 0.8291, 0.9924, 0.0149], ["N", 0.6686, 0.1666, 0.0142], ["N", 0.8374, 0.4981, 0.0151], ["N", 0.0031, 0.8299, 0.0161], ["N", 0.997, 0.3258, 0.015], ["Ga", 0.1671, 0.6676, 0.0575], ["Ga", 0.333, 0.0002, 0.0576], ["Ga", 0.1679, 0.166, 0.0583], ["Ga", 0.3313, 0.4996, 0.0583], ["Ga", 0.4999, 0.8326, 0.057], ["Ga", 0.4992, 0.3304, 0.0585], ["Ga", 0.6689, 0.669, 0.0582], ["Ga", 0.8322, 0.9991, 0.058], ["Ga", 0.6674, 0.1666, 0.0578], ["Ga", 0.834, 0.4996, 0.0583], ["Ga", 0.0013, 0.833, 0.0589], ["Ga", 0.9988, 0.3316, 0.0584], ["N", 0.0, 0.5, 0.0724], ["N", 0.1667, 0.8333, 0.0724], ["N", 0.0, 0.0, 0.0724], ["N", 0.1667, 0.3333, 0.0724], ["N", 0.3333, 0.6667, 0.0724], ["N", 0.3333, 0.1667, 0.0724], ["N", 0.5, 0.5, 0.0724], ["N", 0.6667, 0.8333, 0.0724], ["N", 0.5, 0.0, 0.0724], ["N", 0.6667, 0.3333, 0.0724], ["N", 0.8333, 0.6667, 0.0724], ["N", 0.8333, 0.1667, 0.0724], ["Ga", 0.0, 0.5, 0.1162], ["Ga", 0.1667, 0.8333, 0.1162], ["Ga", 0.0, 0.0, 0.1162], ["Ga", 0.1667, 0.3333, 0.1162], ["Ga", 0.3333, 0.6667, 0.1162], ["Ga", 0.3333, 0.1667, 0.1162], ["Ga", 0.5, 0.5, 0.1162], ["Ga", 0.6667, 0.8333, 0.1162], ["Ga", 0.5, 0.0, 0.1162], ["Ga", 0.6667, 0.3333, 0.1162], ["Ga", 0.8333, 0.6667, 0.1162], ["Ga", 0.8333, 0.1667, 0.1162], ["N", 0.1667, 0.6667, 0.1306], ["N", 0.3333, 1.0, 0.1306], ["N", 0.1667, 0.1667, 0.1306], ["N", 0.3333, 0.5, 0.1306], ["N", 0.5, 0.8333, 0.1306], ["N", 0.5, 0.3333, 0.1306], ["N", 0.6667, 0.6667, 0.1306], ["N", 0.8333, 1.0, 0.1306], ["N", 0.6667, 0.1667, 0.1306], ["N", 0.8333, 0.5, 0.1306], ["N", 0.0, 0.8333, 0.1306], ["N", 1.0, 0.3333, 0.1306], ["Ga", 0.1667, 0.6667, 0.1744], ["Ga", 0.3333, 1.0, 0.1744], ["Ga", 0.1667, 0.1667, 0.1744], ["Ga", 0.3333, 0.5, 0.1744], ["Ga", 0.5, 0.8333, 0.1744], ["Ga", 0.5, 0.3333, 0.1744], ["Ga", 0.6667, 0.6667, 0.1744], ["Ga", 0.8333, 1.0, 0.1744], ["Ga", 0.6667, 0.1667, 0.1744], ["Ga", 0.8333, 0.5, 0.1744], ["Ga", 0.0, 0.8333, 0.1744], ["Ga", 1.0, 0.3333, 0.1744], ["N", 0.0, 0.5, 0.1887], ["N", 0.1667, 0.8333, 0.1887], ["N", 0.0, 0.0, 0.1887], ["N", 0.1667, 0.3333, 0.1887], ["N", 0.3333, 0.6667, 0.1887], ["N", 0.3333, 0.1667, 0.1887], ["N", 0.5, 0.5, 0.1887], ["N", 0.6667, 0.8333, 0.1887], ["N", 0.5, 0.0, 0.1887], ["N", 0.6667, 0.3333, 0.1887], ["N", 0.8333, 0.6667, 0.1887], ["N", 0.8333, 0.1667, 0.1887], ["Ga", 0.0, 0.5, 0.2325], ["Ga", 0.1667, 0.8333, 0.2325], ["Ga", 0.0, 0.0, 0.2325], ["Ga", 0.1667, 0.3333, 0.2325], ["Ga", 0.3333, 0.6667, 0.2325], ["Ga", 0.3333, 0.1667, 0.2325], ["Ga", 0.5, 0.5, 0.2325], ["Ga", 0.6667, 0.8333, 0.2325], ["Ga", 0.5, 0.0, 0.2325], ["Ga", 0.6667, 0.3333, 0.2325], ["Ga", 0.8333, 0.6667, 0.2325], ["Ga", 0.8333, 0.1667, 0.2325], ["N", 0.1667, 0.6667, 0.2468], ["N", 0.3333, 1.0, 0.2468], ["N", 0.1667, 0.1667, 0.2468], ["N", 0.3333, 0.5, 0.2468], ["N", 0.5, 0.8333, 0.2468], ["N", 0.5, 0.3333, 0.2468], ["N", 0.6667, 0.6667, 0.2468], ["N", 0.8333, 1.0, 0.2468], ["N", 0.6667, 0.1667, 0.2468], ["N", 0.8333, 0.5, 0.2468], ["N", 0.0, 0.8333, 0.2468], ["N", 1.0, 0.3333, 0.2468], ["H", 0.3333, 1.0, 0.2696], ["H", 0.1667, 0.1667, 0.2696], ["H", 0.3333, 0.5, 0.2696], ["H", 0.5, 0.8333, 0.2696], ["H", 0.6667, 0.6667, 0.2696], ["H", 0.6667, 0.1667, 0.2696], ["H", 0.8333, 0.5, 0.2696], ["H", 0.0, 0.8333, 0.2696], ["H", 1.0, 0.3333, 0.2696], ["Hf", 0.4746, 0.0397, 0.7466], ["O", 0.1314, 0.7952, 0.7761], ["Hf", 0.6669, 0.8117, 0.9131], ["O", 0.4035, 0.4718, 0.853], ["O", 0.1568, 0.5577, 0.7763], ["O", 0.7184, 0.6075, 0.7109], ["Hf", 0.8476, 0.5797, 0.8246], ["Hf", 0.6262, 0.2704, 0.8788], ["O", 0.1665, 0.8979, 0.8967], ["O", 0.5133, 0.3393, 0.8998], ["O", 0.6842, 0.4304, 0.8019], ["O", 0.4817, 0.9357, 0.6679], ["O", 0.9663, 0.1512, 0.7763], ["O", 0.1205, 0.2751, 0.9603], ["O", 0.6662, 0.8257, 0.7186], ["Be", 0.3791, 0.7134, 0.9299], ["O", 0.5311, 0.2162, 0.8377], ["O", 0.453, 0.6678, 0.8003], ["Hf", 0.3901, 0.7979, 0.8182], ["O", 0.8811, 0.9152, 0.9122], ["O", 0.3917, 0.8225, 0.8632], ["Hf", 0.5408, 0.765, 0.7559], ["O", 0.3126, 0.6383, 0.6674], ["O", 0.1944, 0.8257, 0.6682], ["O", 0.9149, 0.6545, 0.9075], ["O", 0.4324, 0.8718, 0.7752], ["O", 0.1135, 0.3389, 0.7162], ["Be", 0.6905, 0.5617, 0.7449], ["Hf", 0.3531, 0.4615, 0.8111], ["Hf", 0.3606, 0.0101, 0.9323], ["O", 0.298, 0.3822, 0.9208], ["Be", 0.6528, 0.0397, 0.7922], ["O", 0.1498, 0.1079, 0.9119], ["O", 0.6417, 0.9405, 0.8859], ["Hf", 0.1916, 0.7309, 0.8767], ["Hf", 0.9268, 0.6056, 0.7054], ["O", 0.8974, 0.8989, 0.7494], ["O", 0.1669, 0.1321, 0.7342], ["Hf", 0.8289, 0.8269, 0.6994], ["O", 0.4887, 0.0746, 0.8947], ["O", 0.4931, 0.0243, 0.9608], ["O", 0.5819, 0.0017, 0.8249], ["Be", 0.4784, 0.0645, 0.8295], ["Hf", 0.0228, 0.1202, 0.8186], ["O", 0.4883, 0.8874, 0.7229], ["O", 0.6402, 0.3767, 0.6704], ["O", 0.9324, 0.4783, 0.8053], ["O", 0.8563, 0.5835, 0.7512], ["O", 0.8066, 0.174, 0.6692], ["O", 0.2793, 0.1081, 0.6695], ["O", 0.7939, 0.3896, 0.7142], ["Be", 0.5416, 0.3218, 0.8142], ["O", 0.1121, 0.0297, 0.8492], ["O", 0.3444, 0.0968, 0.7633], ["O", 0.9805, 0.4865, 0.6737], ["O", 0.1225, 0.6558, 0.7236], ["Hf", 0.771, 0.3819, 0.7657], ["O", 0.6817, 0.3843, 0.9613], ["Be", 0.8131, 0.7745, 0.7746], ["O", 0.0967, 0.0174, 0.7912], ["Hf", 0.9639, 0.1078, 0.9346], ["Hf", 0.3826, 0.2897, 0.753], ["O", 0.6739, 0.6442, 0.8958], ["O", 0.2001, 0.6385, 0.8322], ["Hf", 0.3069, 0.7694, 0.6991], ["O", 0.333, 0.1703, 0.9549], ["O", 0.3625, 0.8319, 0.9162], ["Hf", 0.4652, 0.4863, 0.8938], ["O", 0.1419, 0.5651, 0.9001], ["Hf", 0.0985, 0.3521, 0.7639], ["O", 0.9243, 0.347, 0.7503], ["O", 0.2985, 0.6177, 0.957], ["O", 0.2865, 0.9456, 0.7171], ["O", 0.5924, 0.1458, 0.7101], ["O", 0.0323, 0.7224, 0.8479], ["O", 0.9919, 0.2731, 0.9079], ["O", 0.206, 0.3443, 0.6646], ["O", 0.3683, 0.3406, 0.7089], ["O", 0.8312, 0.6665, 0.6669], ["O", 0.3055, 0.414, 0.7643], ["Be", 0.7244, 0.0483, 0.8554], ["O", 0.8818, 0.6809, 0.961], ["Be", 0.0932, 0.5487, 0.8078], ["Hf", 0.9187, 0.3014, 0.7047], ["O", 0.8482, 0.048, 0.8376], ["Be", 0.1444, 0.0241, 0.8831], ["Be", 0.8663, 0.2755, 0.8925], ["O", 0.1772, 0.8641, 0.957], ["Hf", 0.1662, 0.1823, 0.6922], ["O", 0.8018, 0.3595, 0.907], ["Be", 0.2619, 0.229, 0.9325], ["Be", 0.1324, 0.6682, 0.7592], ["Hf", 0.1178, 0.8872, 0.8186], ["Be", 0.253, 0.9689, 0.6843], ["O", 0.7002, 0.9514, 0.7728], ["O", 0.6445, 0.812, 0.9564], ["O", 0.4585, 0.6601, 0.9103], ["O", 0.3748, 0.6339, 0.7242], ["Hf", 0.6578, 0.9884, 0.6942], ["O", 0.6587, 0.6653, 0.7647], ["O", 0.005, 0.4726, 0.9592], ["Hf", 0.1143, 0.9391, 0.749], ["O", 0.0003, 0.9794, 0.9627], ["O", 0.5905, 0.3842, 0.747], ["O", 0.6412, 0.1621, 0.7748], ["Hf", 0.0087, 0.8428, 0.9322], ["Be", 0.6507, 0.2965, 0.6982], ["Hf", 0.3571, 0.5035, 0.6921], ["O", 0.9949, 0.0129, 0.6729], ["O", 0.1428, 0.3357, 0.813], ["Be", 0.4875, 0.9244, 0.8894], ["O", 0.7441, 0.4959, 0.8622], ["O", 0.7643, 0.1987, 0.867], ["Hf", 0.1521, 0.4431, 0.9315], ["O", 0.8833, 0.758, 0.8044], ["O", 0.7137, 0.8717, 0.6664], ["O", 0.5275, 0.5456, 0.6672], ["O", 0.0055, 0.8172, 0.7121], ["O", 0.8392, 0.0968, 0.7211], ["Be", 0.8506, 0.0281, 0.7548], ["Hf", 0.8538, 0.4952, 0.94], ["Be", 0.7845, 0.6045, 0.8876], ["O", 0.4191, 0.3294, 0.8003], ["O", 0.8262, 0.1193, 0.9591], ["O", 0.3213, 0.9496, 0.8236], ["Be", 0.6616, 0.5337, 0.6789]]}, "structure_after_r2scan": {"lattice_angstrom": [[9.567, 5.524, 0.0], [-9.567, 5.524, 0.0], [0.0, 0.0, 44.687]], "sites_fractional": [["Ga", 0.9982, 0.4999, 0.6318], ["Ga", 0.1689, 0.8321, 0.6277], ["Ga", 0.9973, 0.0034, 0.6299], ["Ga", 0.1708, 0.3376, 0.6244], ["Ga", 0.3322, 0.6673, 0.6261], ["Ga", 0.3282, 0.161, 0.6284], ["Ga", 0.5029, 0.5063, 0.626], ["Ga", 0.6716, 0.8368, 0.6267], ["Ga", 0.4973, 0.9936, 0.6286], ["Ga", 0.6617, 0.3383, 0.6303], ["Ga", 0.8384, 0.67, 0.6259], ["Ga", 0.8305, 0.1699, 0.6281], ["N", 0.1621, 0.663, 0.6137], ["N", 0.3348, 0.9996, 0.6135], ["N", 0.1647, 0.1653, 0.6136], ["N", 0.3368, 0.5044, 0.6117], ["N", 0.5018, 0.8311, 0.6127], ["N", 0.4936, 0.332, 0.6144], ["N", 0.6721, 0.6709, 0.6122], ["N", 0.8367, 0.0073, 0.613], ["N", 0.6612, 0.1691, 0.6151], ["N", 0.8331, 0.4983, 0.6143], ["N", 0.0048, 0.8403, 0.6144], ["N", 0.0, 0.3363, 0.6147], ["Ga", 0.165, 0.6654, 0.5701], ["Ga", 0.334, 0.0001, 0.57], ["Ga", 0.1661, 0.1654, 0.5699], ["Ga", 0.3344, 0.5012, 0.5688], ["Ga", 0.5006, 0.8332, 0.5695], ["Ga", 0.4992, 0.3326, 0.5703], ["Ga", 0.6676, 0.6677, 0.5692], ["Ga", 0.8346, 0.0015, 0.5698], ["Ga", 0.6654, 0.1672, 0.5708], ["Ga", 0.8335, 0.499, 0.5705], ["Ga", 0.0011, 0.8352, 0.5702], ["Ga", 0.9992, 0.3343, 0.5704], ["N", 0.0, 0.5, 0.5554], ["N", 0.1667, 0.8333, 0.5554], ["N", 0.0, 0.0, 0.5554], ["N", 0.1667, 0.3333, 0.5554], ["N", 0.3333, 0.6667, 0.5554], ["N", 0.3333, 0.1667, 0.5554], ["N", 0.5, 0.5, 0.5554], ["N", 0.6667, 0.8333, 0.5554], ["N", 0.5, 0.0, 0.5554], ["N", 0.6667, 0.3333, 0.5554], ["N", 0.8333, 0.6667, 0.5554], ["N", 0.8333, 0.1667, 0.5554], ["Ga", 0.0, 0.5, 0.5116], ["Ga", 0.1667, 0.8333, 0.5116], ["Ga", 0.0, 0.0, 0.5116], ["Ga", 0.1667, 0.3333, 0.5116], ["Ga", 0.3333, 0.6667, 0.5116], ["Ga", 0.3333, 0.1667, 0.5116], ["Ga", 0.5, 0.5, 0.5116], ["Ga", 0.6667, 0.8333, 0.5116], ["Ga", 0.5, 0.0, 0.5116], ["Ga", 0.6667, 0.3333, 0.5116], ["Ga", 0.8333, 0.6667, 0.5116], ["Ga", 0.8333, 0.1667, 0.5116], ["N", 0.1667, 0.6667, 0.4973], ["N", 0.3333, 1.0, 0.4973], ["N", 0.1667, 0.1667, 0.4973], ["N", 0.3333, 0.5, 0.4973], ["N", 0.5, 0.8333, 0.4973], ["N", 0.5, 0.3333, 0.4973], ["N", 0.6667, 0.6667, 0.4973], ["N", 0.8333, 1.0, 0.4973], ["N", 0.6667, 0.1667, 0.4973], ["N", 0.8333, 0.5, 0.4973], ["N", 0.0, 0.8333, 0.4973], ["N", 1.0, 0.3333, 0.4973], ["Ga", 0.1667, 0.6667, 0.4535], ["Ga", 0.3333, 1.0, 0.4535], ["Ga", 0.1667, 0.1667, 0.4535], ["Ga", 0.3333, 0.5, 0.4535], ["Ga", 0.5, 0.8333, 0.4535], ["Ga", 0.5, 0.3333, 0.4535], ["Ga", 0.6667, 0.6667, 0.4535], ["Ga", 0.8333, 1.0, 0.4535], ["Ga", 0.6667, 0.1667, 0.4535], ["Ga", 0.8333, 0.5, 0.4535], ["Ga", 0.0, 0.8333, 0.4535], ["Ga", 1.0, 0.3333, 0.4535], ["N", 0.0, 0.5, 0.4392], ["N", 0.1667, 0.8333, 0.4392], ["N", 0.0, 0.0, 0.4392], ["N", 0.1667, 0.3333, 0.4392], ["N", 0.3333, 0.6667, 0.4392], ["N", 0.3333, 0.1667, 0.4392], ["N", 0.5, 0.5, 0.4392], ["N", 0.6667, 0.8333, 0.4392], ["N", 0.5, 0.0, 0.4392], ["N", 0.6667, 0.3333, 0.4392], ["N", 0.8333, 0.6667, 0.4392], ["N", 0.8333, 0.1667, 0.4392], ["Ga", 0.0, 0.5, 0.3954], ["Ga", 0.1667, 0.8333, 0.3954], ["Ga", 0.0, 0.0, 0.3954], ["Ga", 0.1667, 0.3333, 0.3954], ["Ga", 0.3333, 0.6667, 0.3954], ["Ga", 0.3333, 0.1667, 0.3954], ["Ga", 0.5, 0.5, 0.3954], ["Ga", 0.6667, 0.8333, 0.3954], ["Ga", 0.5, 0.0, 0.3954], ["Ga", 0.6667, 0.3333, 0.3954], ["Ga", 0.8333, 0.6667, 0.3954], ["Ga", 0.8333, 0.1667, 0.3954], ["N", 0.1667, 0.6667, 0.3811], ["N", 0.3333, 1.0, 0.3811], ["N", 0.1667, 0.1667, 0.3811], ["N", 0.3333, 0.5, 0.3811], ["N", 0.5, 0.8333, 0.3811], ["N", 0.5, 0.3333, 0.3811], ["N", 0.6667, 0.6667, 0.3811], ["N", 0.8333, 1.0, 0.3811], ["N", 0.6667, 0.1667, 0.3811], ["N", 0.8333, 0.5, 0.3811], ["N", 0.0, 0.8333, 0.3811], ["N", 1.0, 0.3333, 0.3811], ["H", 0.3333, 1.0, 0.3582], ["H", 0.1667, 0.1667, 0.3582], ["H", 0.3333, 0.5, 0.3582], ["H", 0.5, 0.8333, 0.3582], ["H", 0.6667, 0.6667, 0.3582], ["H", 0.6667, 0.1667, 0.3582], ["H", 0.8333, 0.5, 0.3582], ["H", 0.0, 0.8333, 0.3582], ["H", 1.0, 0.3333, 0.3582], ["Ga", 0.0028, 0.4967, 0.0012], ["Ga", 0.1679, 0.8384, 0.9986], ["Ga", 0.998, 0.9961, 0.003], ["Ga", 0.1595, 0.3207, 0.0002], ["Ga", 0.3305, 0.6648, 0.9973], ["Ga", 0.3313, 0.1658, 0.9974], ["Ga", 0.5009, 0.4984, 0.006], ["Ga", 0.6664, 0.8352, 0.9967], ["Ga", 0.5003, 0.0035, 0.0001], ["Ga", 0.6676, 0.335, 0.0001], ["Ga", 0.8398, 0.6683, 0.0017], ["Ga", 0.8301, 0.1613, 0.999], ["N", 0.1679, 0.6691, 0.013], ["N", 0.3325, 0.0026, 0.0143], ["N", 0.168, 0.1634, 0.0151], ["N", 0.3299, 0.4958, 0.0127], ["N", 0.4973, 0.8311, 0.0125], ["N", 0.4973, 0.33, 0.0144], ["N", 0.6684, 0.6673, 0.0133], ["N", 0.8291, 0.9951, 0.015], ["N", 0.6687, 0.169, 0.0142], ["N", 0.8377, 0.5002, 0.0153], ["N", 0.0034, 0.8332, 0.0162], ["N", 0.999, 0.3287, 0.0146], ["Ga", 0.167, 0.6681, 0.0573], ["Ga", 0.3328, 0.0004, 0.0575], ["Ga", 0.1676, 0.1662, 0.0582], ["Ga", 0.3311, 0.4997, 0.058], ["Ga", 0.4997, 0.8332, 0.0568], ["Ga", 0.4991, 0.3307, 0.0584], ["Ga", 0.6687, 0.6691, 0.0581], ["Ga", 0.8322, 0.9994, 0.058], ["Ga", 0.6674, 0.1669, 0.0577], ["Ga", 0.8342, 0.4999, 0.0584], ["Ga", 0.0016, 0.8337, 0.0588], ["Ga", 0.999, 0.332, 0.058], ["N", 0.0, 0.5, 0.0724], ["N", 0.1667, 0.8333, 0.0724], ["N", 0.0, 0.0, 0.0724], ["N", 0.1667, 0.3333, 0.0724], ["N", 0.3333, 0.6667, 0.0724], ["N", 0.3333, 0.1667, 0.0724], ["N", 0.5, 0.5, 0.0724], ["N", 0.6667, 0.8333, 0.0724], ["N", 0.5, 0.0, 0.0724], ["N", 0.6667, 0.3333, 0.0724], ["N", 0.8333, 0.6667, 0.0724], ["N", 0.8333, 0.1667, 0.0724], ["Ga", 0.0, 0.5, 0.1162], ["Ga", 0.1667, 0.8333, 0.1162], ["Ga", 0.0, 0.0, 0.1162], ["Ga", 0.1667, 0.3333, 0.1162], ["Ga", 0.3333, 0.6667, 0.1162], ["Ga", 0.3333, 0.1667, 0.1162], ["Ga", 0.5, 0.5, 0.1162], ["Ga", 0.6667, 0.8333, 0.1162], ["Ga", 0.5, 0.0, 0.1162], ["Ga", 0.6667, 0.3333, 0.1162], ["Ga", 0.8333, 0.6667, 0.1162], ["Ga", 0.8333, 0.1667, 0.1162], ["N", 0.1667, 0.6667, 0.1306], ["N", 0.3333, 1.0, 0.1306], ["N", 0.1667, 0.1667, 0.1306], ["N", 0.3333, 0.5, 0.1306], ["N", 0.5, 0.8333, 0.1306], ["N", 0.5, 0.3333, 0.1306], ["N", 0.6667, 0.6667, 0.1306], ["N", 0.8333, 1.0, 0.1306], ["N", 0.6667, 0.1667, 0.1306], ["N", 0.8333, 0.5, 0.1306], ["N", 0.0, 0.8333, 0.1306], ["N", 1.0, 0.3333, 0.1306], ["Ga", 0.1667, 0.6667, 0.1744], ["Ga", 0.3333, 1.0, 0.1744], ["Ga", 0.1667, 0.1667, 0.1744], ["Ga", 0.3333, 0.5, 0.1744], ["Ga", 0.5, 0.8333, 0.1744], ["Ga", 0.5, 0.3333, 0.1744], ["Ga", 0.6667, 0.6667, 0.1744], ["Ga", 0.8333, 1.0, 0.1744], ["Ga", 0.6667, 0.1667, 0.1744], ["Ga", 0.8333, 0.5, 0.1744], ["Ga", 0.0, 0.8333, 0.1744], ["Ga", 1.0, 0.3333, 0.1744], ["N", 0.0, 0.5, 0.1887], ["N", 0.1667, 0.8333, 0.1887], ["N", 0.0, 0.0, 0.1887], ["N", 0.1667, 0.3333, 0.1887], ["N", 0.3333, 0.6667, 0.1887], ["N", 0.3333, 0.1667, 0.1887], ["N", 0.5, 0.5, 0.1887], ["N", 0.6667, 0.8333, 0.1887], ["N", 0.5, 0.0, 0.1887], ["N", 0.6667, 0.3333, 0.1887], ["N", 0.8333, 0.6667, 0.1887], ["N", 0.8333, 0.1667, 0.1887], ["Ga", 0.0, 0.5, 0.2325], ["Ga", 0.1667, 0.8333, 0.2325], ["Ga", 0.0, 0.0, 0.2325], ["Ga", 0.1667, 0.3333, 0.2325], ["Ga", 0.3333, 0.6667, 0.2325], ["Ga", 0.3333, 0.1667, 0.2325], ["Ga", 0.5, 0.5, 0.2325], ["Ga", 0.6667, 0.8333, 0.2325], ["Ga", 0.5, 0.0, 0.2325], ["Ga", 0.6667, 0.3333, 0.2325], ["Ga", 0.8333, 0.6667, 0.2325], ["Ga", 0.8333, 0.1667, 0.2325], ["N", 0.1667, 0.6667, 0.2468], ["N", 0.3333, 1.0, 0.2468], ["N", 0.1667, 0.1667, 0.2468], ["N", 0.3333, 0.5, 0.2468], ["N", 0.5, 0.8333, 0.2468], ["N", 0.5, 0.3333, 0.2468], ["N", 0.6667, 0.6667, 0.2468], ["N", 0.8333, 1.0, 0.2468], ["N", 0.6667, 0.1667, 0.2468], ["N", 0.8333, 0.5, 0.2468], ["N", 0.0, 0.8333, 0.2468], ["N", 1.0, 0.3333, 0.2468], ["H", 0.3333, 1.0, 0.2696], ["H", 0.1667, 0.1667, 0.2696], ["H", 0.3333, 0.5, 0.2696], ["H", 0.5, 0.8333, 0.2696], ["H", 0.6667, 0.6667, 0.2696], ["H", 0.6667, 0.1667, 0.2696], ["H", 0.8333, 0.5, 0.2696], ["H", 0.0, 0.8333, 0.2696], ["H", 1.0, 0.3333, 0.2696], ["Hf", 0.4773, 0.0478, 0.7468], ["O", 0.1348, 0.8029, 0.7764], ["Hf", 0.6642, 0.819, 0.9127], ["O", 0.4069, 0.4788, 0.8525], ["O", 0.1628, 0.5664, 0.7769], ["O", 0.7189, 0.6136, 0.7108], ["Hf", 0.8504, 0.5888, 0.8245], ["Hf", 0.6273, 0.2818, 0.8785], ["O", 0.1663, 0.9084, 0.8971], ["O", 0.523, 0.3564, 0.9011], ["O", 0.6874, 0.4376, 0.8023], ["O", 0.4848, 0.9428, 0.6682], ["O", 0.9672, 0.1583, 0.7763], ["O", 0.1283, 0.2761, 0.9591], ["O", 0.6693, 0.8336, 0.7192], ["Be", 0.3739, 0.7201, 0.9293], ["O", 0.5298, 0.2245, 0.8377], ["O", 0.4572, 0.6771, 0.8007], ["Hf", 0.394, 0.8071, 0.8185], ["O", 0.8793, 0.92, 0.9117], ["O", 0.3953, 0.8343, 0.8636], ["Hf", 0.543, 0.7719, 0.7563], ["O", 0.3165, 0.6446, 0.6673], ["O", 0.1954, 0.8294, 0.6684], ["O", 0.9105, 0.6606, 0.9078], ["O", 0.4345, 0.8807, 0.7756], ["O", 0.1113, 0.3399, 0.7163], ["Be", 0.6923, 0.5677, 0.7449], ["Hf", 0.3548, 0.4698, 0.8107], ["Hf", 0.3605, 0.0235, 0.9322], ["O", 0.2965, 0.3921, 0.92], ["Be", 0.6542, 0.047, 0.7924], ["O", 0.147, 0.1174, 0.9124], ["O", 0.6436, 0.9541, 0.8868], ["Hf", 0.1951, 0.7421, 0.8764], ["Hf", 0.9307, 0.6131, 0.7057], ["O", 0.8987, 0.9048, 0.7496], ["O", 0.1697, 0.1369, 0.734], ["Hf", 0.8299, 0.8318, 0.7], ["O", 0.4891, 0.0867, 0.8949], ["O", 0.4916, 0.036, 0.961], ["O", 0.5838, 0.0112, 0.8252], ["Be", 0.4788, 0.073, 0.8294], ["Hf", 0.0234, 0.1284, 0.8185], ["O", 0.4907, 0.8942, 0.7234], ["O", 0.6417, 0.3808, 0.6703], ["O", 0.9377, 0.4894, 0.8055], ["O", 0.857, 0.5911, 0.7514], ["O", 0.8097, 0.1782, 0.6691], ["O", 0.281, 0.1126, 0.6696], ["O", 0.7955, 0.3976, 0.7142], ["Be", 0.5436, 0.3311, 0.8142], ["O", 0.1125, 0.0393, 0.8496], ["O", 0.3471, 0.1038, 0.7635], ["O", 0.9837, 0.4911, 0.6739], ["O", 0.1256, 0.6626, 0.7242], ["Hf", 0.7736, 0.3893, 0.766], ["O", 0.6814, 0.3925, 0.9619], ["Be", 0.815, 0.7804, 0.7745], ["O", 0.0984, 0.0253, 0.7912], ["Hf", 0.9601, 0.1111, 0.9336], ["Hf", 0.3846, 0.2965, 0.7532], ["O", 0.6734, 0.6551, 0.8948], ["O", 0.2037, 0.6481, 0.8329], ["Hf", 0.3101, 0.7748, 0.6995], ["O", 0.3292, 0.1794, 0.9557], ["O", 0.3634, 0.8437, 0.9167], ["Hf", 0.4655, 0.495, 0.8935], ["O", 0.1461, 0.577, 0.9003], ["Hf", 0.0999, 0.3589, 0.7639], ["O", 0.9292, 0.3589, 0.7502], ["O", 0.2958, 0.6239, 0.9568], ["O", 0.2898, 0.9518, 0.7172], ["O", 0.597, 0.1533, 0.7103], ["O", 0.0343, 0.7312, 0.8482], ["O", 0.9894, 0.28, 0.9078], ["O", 0.211, 0.3515, 0.6647], ["O", 0.37, 0.3475, 0.7092], ["O", 0.8347, 0.6692, 0.6671], ["O", 0.3074, 0.422, 0.764], ["Be", 0.7247, 0.0589, 0.8548], ["O", 0.8866, 0.6863, 0.9618], ["Be", 0.0978, 0.5581, 0.8083], ["Hf", 0.9189, 0.3078, 0.7048], ["O", 0.849, 0.0567, 0.8378], ["Be", 0.1432, 0.0343, 0.8836], ["Be", 0.8649, 0.2833, 0.8922], ["O", 0.1772, 0.8739, 0.9572], ["Hf", 0.1676, 0.1885, 0.6923], ["O", 0.8017, 0.3664, 0.9072], ["Be", 0.2489, 0.2399, 0.9352], ["Be", 0.137, 0.6758, 0.7598], ["Hf", 0.1197, 0.8972, 0.819], ["Be", 0.254, 0.9729, 0.6845], ["O", 0.7011, 0.9579, 0.7734], ["O", 0.6488, 0.8177, 0.9565], ["O", 0.4566, 0.6686, 0.9103], ["O", 0.3781, 0.6404, 0.724], ["Hf", 0.66, 0.9938, 0.6945], ["O", 0.6603, 0.671, 0.7648], ["O", 0.002, 0.4749, 0.9591], ["Hf", 0.1158, 0.945, 0.7493], ["O", 0.9939, 0.9828, 0.9626], ["O", 0.5919, 0.3907, 0.7471], ["O", 0.6445, 0.1701, 0.7751], ["Hf", 0.0066, 0.8479, 0.9322], ["Be", 0.6529, 0.3032, 0.6984], ["Hf", 0.3626, 0.5104, 0.692], ["O", 0.997, 0.0187, 0.6727], ["O", 0.1444, 0.343, 0.8131], ["Be", 0.4885, 0.9368, 0.8899], ["O", 0.7458, 0.5046, 0.8621], ["O", 0.7651, 0.2098, 0.8663], ["Hf", 0.1503, 0.4492, 0.9306], ["O", 0.8854, 0.7667, 0.8044], ["O", 0.7142, 0.8746, 0.6666], ["O", 0.5313, 0.5501, 0.6668], ["O", 0.008, 0.8238, 0.7121], ["O", 0.8376, 0.1038, 0.7218], ["Be", 0.8507, 0.0343, 0.7552], ["Hf", 0.8519, 0.5005, 0.94], ["Be", 0.7828, 0.6133, 0.8872], ["O", 0.4217, 0.3384, 0.8001], ["O", 0.8293, 0.1301, 0.9593], ["O", 0.3221, 0.9576, 0.8241], ["Be", 0.6651, 0.5388, 0.6788]]}, "definitions": "The barrier for holes is the channel's valence edge less the insulator's, and that for electrons is the insulator's conduction edge less the channel's. By our own rule, the glass's valence edge passes over one filled level for every 20 anions, which in oxides usually puts it 0.2 to 0.7 eV under the highest, and with nitrogen can put it further. Its conduction edge passes over up to as many empty levels that are spread over fewer than ten atoms.", "run_times": ["r²SCAN and HSE06 on the channel's crystal (4 atoms): 11 s on 16 vCPUs (Intel Xeon).", "melt, quench and vibrations of the glass with PET-MAD, 6 runs (112 atoms): 1,056 to 1,323 s each on 4 vCPUs (Intel Xeon).", "r²SCAN relaxation of the glass in the DFT code, 6 runs (112 atoms): 329 to 565 s each on 16 vCPUs (Intel Xeon).", "levels of the glass in the DFT code, once with HSE06 and twice with dielectric-dependent PBE0, 6 runs (112 atoms): 555 to 1,049 s each on 16 vCPUs (Intel Xeon).", "melt and quench of the insulator on the channel with PET-MAD, 10 runs (294 atoms): 587 to 2,249 s each on 16 vCPUs (AMD EPYC, Intel Xeon).", "r²SCAN relaxation of the stack in the DFT code, 10 runs (384 atoms): 339 to 1,021 s each on 16 vCPUs (Intel Xeon)."]}